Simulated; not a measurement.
{"material": "amorphous Hf₈₅Ta₉Si₆ oxide", "nominal_atomic_percent": {"Hf": 27.91, "O": 67.16, "Si": 1.97, "Ta": 2.96}, "how_its_cells_were_made": "The learned potential PET-MAD-S 1.6 cooled 6 melts of about 99 atoms (starting temperature 3700 to 4500 K) at 82 to 99 K/ps, with its pressure corrected to DFT's, to 45% of their starting temperature, and then to 300 K in a few ps. VASP, in r²SCAN+rVV10 without spin, then relaxed each glass's atoms and volume at 0 K. Springs kept the hot anions from pairing. So fast a quench leaves more disorder than a real glass has, and the composition may really crystallise or unmix.", "cell": "Number 3 of 6. One cell's values scatter about the glass's.", "atoms_in_the_cell": {"Hf": 28, "O": 65, "Si": 2, "Ta": 2}, "structure": {"method": "A learned potential's quench, last relaxed in r²SCAN+rVV10 by our DFT code.", "cubic_cell_side_angstrom": 10.57, "positions_angstrom": {"Hf": [[3.85, 5.35, 2.15], [3.73, 5.14, 5.71], [3.6, 2.08, 6.68], [0.36, 5.0, 1.0], [1.01, 0.94, 8.24], [8.45, 0.07, 2.89], [3.73, 0.52, 3.31], [1.09, 7.87, 9.81], [6.92, 10.43, 10.24], [8.06, 8.5, 5.26], [9.24, 9.4, 8.16], [8.0, 5.27, 3.5], [3.07, 8.37, 5.01], [1.34, 4.4, 8.3], [6.33, 3.2, 8.03], [6.28, 2.45, 4.63], [3.4, 2.31, 10.19], [5.49, 8.33, 2.68], [3.95, 6.35, 9.32], [6.14, 2.59, 1.29], [3.68, 9.76, 10.47], [8.98, 5.81, 8.42], [0.76, 0.16, 5.05], [9.11, 2.64, 9.64], [8.13, 7.43, 0.86], [0.28, 6.92, 5.48], [8.96, 2.46, 6.27], [0.53, 8.77, 2.3]], "O": [[5.09, 1.05, 0.23], [3.26, 5.15, 7.78], [0.91, 3.45, 2.47], [4.17, 9.64, 1.81], [3.26, 4.27, 3.89], [0.31, 4.95, 4.63], [9.98, 7.47, 8.81], [6.92, 6.73, 2.49], [5.44, 1.56, 2.89], [5.37, 6.32, 5.86], [2.1, 0.7, 6.56], [9.96, 0.41, 6.82], [0.12, 1.27, 10.15], [2.17, 1.6, 4.11], [10.54, 7.17, 0.8], [4.14, 6.94, 3.44], [8.32, 0.74, 8.99], [4.56, 6.46, 0.6], [9.21, 5.42, 2.03], [5.44, 7.5, 8.19], [7.61, 0.98, 1.25], [1.87, 5.96, 9.65], [7.03, 1.91, 6.62], [9.67, 3.04, 0.96], [8.77, 6.79, 4.59], [9.6, 9.69, 4.37], [4.59, 9.43, 4.17], [10.44, 2.67, 7.89], [0.78, 7.39, 3.6], [3.16, 8.17, 9.31], [7.91, 6.08, 10.04], [2.61, 1.33, 1.4], [6.47, 8.81, 0.93], [10.2, 4.6, 9.61], [2.07, 5.69, 1.74], [0.14, 5.55, 7.15], [8.32, 3.79, 7.89], [0.52, 9.63, 8.83], [5.77, 5.13, 8.34], [9.54, 8.27, 6.53], [7.97, 1.39, 4.33], [6.86, 9.22, 6.82], [7.1, 9.28, 3.62], [4.46, 3.67, 0.83], [8.0, 3.88, 5.07], [4.7, 2.15, 8.43], [1.69, 3.41, 0.06], [2.37, 6.56, 5.65], [1.29, 8.85, 5.84], [6.49, 3.87, 2.91], [2.34, 2.6, 8.39], [1.78, 9.1, 0.74], [4.61, 1.26, 5.17], [4.08, 9.05, 6.66], [2.27, 3.59, 6.12], [10.53, 0.55, 2.44], [10.54, 2.22, 5.0], [2.04, 9.71, 3.62], [7.67, 6.53, 7.03], [5.33, 9.9, 8.95], [9.14, 8.99, 1.82], [2.67, 0.49, 9.47], [7.05, 2.93, 9.99], [5.11, 3.57, 6.15], [8.11, 8.87, 9.75]], "Si": [[6.13, 6.31, 7.28], [5.4, 9.05, 7.55]], "Ta": [[1.33, 3.46, 4.34], [0.73, 1.88, 1.29]]}}, "density": {"method": "The volume that VASP's r²SCAN+rVV10 gave after the learned potential's quench.", "known_error": "It was 4% from the measured density (root mean square) in 45 oxide glasses and dense films.", "g_per_cm3": 9.08}, "thermal_conductivity": {"method": "Calculated by the harmonic theory of Allen and Feldman, in r²SCAN+rVV10 without spin, by our plane-wave PAW DFT code. That relaxed the cell's atoms again at its volume, to 0.003 eV/Å, and found its force constants by perturbation theory, at 500 eV and Γ. They were interpolated to 4×4×4 wavevectors, with the long-ranged forces of the Born charges. A mode's diffusivity sums its couplings to the others by the heat flux, and we gave that sum's delta function a Gaussian's standard deviation of 1.2 meV, which is four spacings of the lower half of the modes. The modes have Bose–Einstein statistics, and the structure is frozen at every temperature. Anharmonicity, the long free paths of sound waves, any electrons' heat and a film's interfaces are left out.", "known_error": "It usually reads low, and it failed its check on films. For about 55 bulk oxide glasses at room temperature, it gave a median 0.8 of the measured value, and 0.65 to 1.1 for eight in ten. About a quarter of those were measured as diffusivities, which we multiplied by our own heat capacities. For 19 oxide and nitride films the median was 0.8 too, but that range was 0.5 to 1.6, and it predicted the changes between one laboratory's films no better than assuming none. In–Zn and In–Ga–Zn oxides read 0.45 to 0.75, and no oxide of Hf or Zr could be checked. Other temperatures are nearly unchecked, and the cold values can be much lower still, as Si₃N₄'s was at 100 K.", "at_300_k_w_per_m_k": 0.848, "along_x_y_and_z_at_300_k_w_per_m_k": [0.876, 0.812, 0.857], "by_temperature_w_per_m_k": {"100 K": 0.406, "150 K": 0.566, "200 K": 0.69, "250 K": 0.782, "300 K": 0.848, "400 K": 0.932, "500 K": 0.979, "600 K": 1.01}}, "dielectric_response": {"method": "Perturbation theory in r²SCAN+rVV10 by our DFT code, on a shifted 2×2×2 mesh, with the ions' part from the harmonic modes at Γ. One soft mode can dominate that part in a cell.", "known_error": "These weren't themselves checked against measurements. In 356 oxide cells both constants were a median 2% above those of a method in VASP, whose static constant erred by about 25% against measured oxides. That one was 1.6 to 1.8 times too high for five of nine films with much La or Zr, and only 0.4 to 0.6 of the four highest measured constants, those of Nb₂O₅, SrTa₂O₆, LaLuO₃ and a bismuth borate.", "electronic_dielectric_constant": 4.33, "static_dielectric_constant": 20.7, "mean_born_charges_e": {"Hf": 5.02, "O": -2.46, "Si": 3.6, "Ta": 6.08}}, "run_times": ["r²SCAN+rVV10 relaxation, perturbation theory with a field and Allen–Feldman sums in our DFT code (97 atoms): 741 s on 16 vCPUs (AMD EPYC)."]}